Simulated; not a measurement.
{"formula": "Ca3In2Si3O12", "space_group": "Ia-3d", "property": "point defect", "of": {"defect": "La on Ca's site"}, "method": {"name": "r²SCAN supercell at one k-point, searched from several starting structures in PBEsol, corrected for its size, and set against HSE06's band edges", "program": "VASP 6.6.1, with our DFT code for the band edges and the permittivity, and pydefect 0.10.1 for the correction"}, "notes": ["Charges from +1 to −1 were calculated, in a supercell of 80 atoms whose images lie 10.7 Å apart. There, at one mean-value k-point, away from Γ, VASP relaxed eleven defect structures with PBEsol, and then, with r²SCAN, the best at each charge that the defect held. A relaxation stops, often at its first step in the second functional, once it is predicted to gain under 4 meV more in the first or 8 meV in the second, and that gain is counted. One that runs out of steps may have up to 50 meV left. The size correction (after Kumagai and Oba) uses a static permittivity of 9.6.", "The remaining notes are on the crystal's structure and ground state.", "The gap in r²SCAN is typically 20 to 30% too narrow, by our tests."], "caution": "Some of these results are doubtful; see the notes after them.", "structure": {"cell": {"a": 12.331}, "sites": [["Ca", "24c", 0.125, 0, 0.25], ["In", "16a", 0, 0, 0], ["Si", "24d", 0.375, 0, 0.25], ["O", "96h", 0.0404, 0.0528, 0.6611]], "relaxed_in": "r²SCAN", "starting_structure": "a calculated one from the Materials Project"}, "values": {"host_band_gap_eV": 5.66, "stable_charges": [1, 0], "further_charges_may_be_stable": true, "transition_levels": [{"charges": "+1/0", "above_valence_band_eV": null, "below_conduction_band_eV": null}], "formation_energy_with_fermi_level_at_valence_band_top_eV": {"+1": -3.08, "0": null, "-1": 7.86}, "formation_energy_with_fermi_level_in_mid_gap_eV": -0.25, "growth_for_these_energies": {"favours_the_defect": "most", "chemical_potentials_from_elements_at_0_K_eV": {"La": -5.39, "Ca": -4.24}, "in_equilibrium_with": ["elemental In", "solid InO from Alexandria", "solid La₂Si₂O₇ from the Materials Project"]}, "unpaired_electrons": {"+1": 0, "0": 1}}, "ground_state": {"method": "r²SCAN", "program": "our DFT code", "energy_above_hull_meV_per_atom": 0, "magnetic_order": "none"}, "notes_on_the_results": {"notes": ["Aligned by the mean electrostatic potential, HSE06's valence-band top lies 0.81 eV below r²SCAN's, and its conduction-band bottom 0.27 eV above r²SCAN's, whose gap is 4.59 eV with the supercell's settings. Unless it is said below, a deep level stays put while those edges move, so its depth changes by that edge's shift.", "It isn't known whether the defect can turn negative.", "At a charge of +1, it has 8 O at 2.45 to 2.53 Å, where Ca had 8 O at 2.41 to 2.52 Å. At a charge of 0 the defect has the localised electron. 34% of its orbital is on one In, with 14% on one La and 26% in all on three O nearby. The In's 6 bonds to O, of 2.13 to 2.18 Å, lengthen by between 0.05 and 0.15 Å.", "At a charge of −1 it or the atoms near it can rearrange, but the best such structure that was found misses being stable by 0.17 eV where it comes nearest: it has 8 O at 2.39 to 2.68 Å, where Ca had 8 O at 2.41 to 2.52 Å.", "The following capture's numbers are only for information, and aren't settled, since the energy of one of its two charges isn't. At a charge of 0 the defect can capture a hole from the valence-band top, which frees 5.10 eV. The atoms then move, by 3.6 amu^½ Å in mass-weighted distance, and give 1.48 eV to phonons, so the emission peaks at 3.63 eV. Of that relaxation, 0.37 eV is the correction for the cell's size, mostly for the ions' polarisation beyond it. The motion and its forces are only those within the cell. By the forces that set off that motion, the phonons' mean energy is 62 meV, and so the Huang–Rhys factor is 24. That makes the band 0.71 eV wide at half its height in the cold, and 0.78 eV at 300 K. The two states' parabolas cross 2.2 eV up, which is the classical barrier to capture without light. Any error in HSE06's gap passes into these energies.", "Where La has a partly filled d or f shell, its levels are less sure, since r²SCAN misplaces such a shell. At a charge of −1 the extra electrons spread widely from each of the search's usual starting structures that settled in PBEsol, whose conduction band lies too low. So four distorted starting structures were relaxed again at a k-point where that band lies 0.96 eV higher. The lowest structure that kept those electrons localised was relaxed in r²SCAN at the usual k-point, and kept them there too.", "At a charge of 0 the electron is loosely trapped. In our tests such ones came out up to 1.1 eV deeper than in HSE06, so that charge's energy and levels aren't settled.", "These numbers aren't settled, and are only for information. With the Fermi level at the valence-band top, the formation energy came out at 2.03 eV at a charge of 0. A localised carrier's energy is from an orbital of the distorted cell without it, and moves with its band edge from r²SCAN to HSE06. Counted from the valence-band top, the runs put the level (+1/0) at 5.10 eV.", "O₂ is taken as no richer than at 1000 K and 1 bar, and all else is at 0 K. With the Fermi level less than 3.08 eV above the valence-band top its energy is below zero, so it would form until it had pushed the Fermi level back.", "Only the nearest neighbours are listed, so longer bonds may be left out. HSE06 often makes so wide a gap too narrow, by a few tenths of an eV or, in the widest, by over 2 eV, so levels may lie further from one edge or both than is given, and one just inside the true gap may be missed. The edges' error also passes into the formation energies of charged states, and of those with a shallow or localised carrier."], "on_the_method": {"known_error": "Twenty donors' levels were 0.15 eV from measured ones on average, but the seven deeper than 0.1 eV were 0.4 off and the worst 1.4; formation energies were 0.5 eV off for Schottky and Frenkel pairs, nearly all in halides, and a like calculation of neutral oxygen vacancies was 0.8 eV off."}}, "run_times": {"this_property": ["Our DFT code, r²SCAN single point (80 atoms, 3×3×3 k-mesh): 11 s on 16 vCPUs (AMD EPYC).", "Our DFT code, HSE06 single point (80 atoms, 2×2×2 k-mesh): 2.9 min on 32 vCPUs (AMD EPYC).", "Our DFT code, r²SCAN single point with band energies (80 atoms, 3×3×3 k-mesh, bands at 4 k-points): 12 s on 16 vCPUs (AMD EPYC).", "Our DFT code, r²SCAN DFPT Γ-point phonons, permittivity and Born charges with their ground state (80 atoms, 3×3×3 k-mesh, further k-points of its own for the field's response): 5.4 min on 16 vCPUs (AMD EPYC).", "pydefect, finite-size charge corrections, 15 runs: 2 to 3 s each on 4 vCPUs (AMD EPYC), summing to 34 s.", "Its runs, timed or not, include those on the perfect crystal, and any on an element, but not those behind its hull of competing phases."]}}